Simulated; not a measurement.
{"formula": "AuSe2", "space_group": "P2_1/m", "property": "Bader charges", "method": {"name": "r²SCAN, with Bader's analysis of the density", "program": "our DFT code", "known_error": "In our tests on over 100 crystals, our DFT code's and VASP's mean charges of an element differed by 0.01 e in the median, and by about 0.3 e at most, in perchlorates, where our DFT code's match a calculation with all the electrons."}, "notes": ["Sites are numbered by element in the order of the structure's list, and are given only where an element's atoms differ by 0.05 e or more.", "A Bader charge is not an oxidation state: in a salt it's usually smaller, and in an alloy it also counts how the atoms share the space.", "Our own script averages the atoms' charges, and gives any maximum of the density on a bond between two like atoms of a non-metal or metalloid to those atoms.", "Electrons between the atoms, as in an electride, count as an atom's unless the density has a maximum there.", "The values leave out spin–orbit coupling."], "values": {"mean_charges_e": {"Au": 0.11, "Se": -0.06}, "charges_of_unlike_sites_e": {"Au1": 0.16, "Au2": 0.07, "Se1": -0.12, "Se2": 0.05, "Se3": -0.08}, "mean_basin_volumes_Å3": {"Au": 23.4, "Se": 24.3}}, "structure": {"cell": {"a": 4.458, "b": 7.817, "c": 8.273, "beta": 92.15}, "sites": [["Au", "2a", 0, 0, 0], ["Au", "2e", 0.409, 0.25, 0.6476], ["Se", "2e", 0.3335, 0.25, 0.9436], ["Se", "2e", 0.4149, 0.25, 0.3482], ["Se", "4f", 0.081, 0.0074, 0.3003]], "relaxed_in": "r²SCAN", "starting_structure": "a calculated one, made by putting other elements into a structure from the Materials Project or the Crystallography Open Database and relaxing it with the learned potential PET-OMat"}, "ground_state": {"method": "r²SCAN", "program": "our DFT code", "energy_above_hull_meV_per_atom": 30, "magnetic_order": "none"}, "run_times": {"this_property": ["Our DFT code, r²SCAN single point with Bader charges (12 atoms, 330 k-points): 23 s on 16 vCPUs (AMD EPYC)."]}}